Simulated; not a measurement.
{"material": "amorphous SiO₂/largely crystalline HfO₂ with an oxide layer of 50% Dy and 50% Lu", "family": "dipole layers between amorphous silica and largely crystalline hafnia", "design": {"dopant": "Lu", "codopant": "Dy", "share": 50}, "added_cations_1e14_per_cm2": {"Dy": 3.63, "Lu": 3.63}, "method": "Learned potentials made this structure. NEP89 quenched the two films, and PET-MAD relaxed them, and then, with every mass set to 25 u, melted the middle of the stack at 5000 K, held it at 3200 K for 4.5 ps, cooled it to 1400 K in 9 ps and then to 100 K, and relaxed it. r²SCAN in our DFT code at 500 eV (PAW, Γ point, dipole correction) then relaxed it for up to 12 steps, towards 0.12 eV/Å. Atoms tagged 0 stayed where the potentials put them, and those tagged 2 moved as one body. The undoped stacks' and crystalline oxides' values were calculated beforehand in our DFT code, with the same PAW files. A threshold shift is the vacuum step of a blank, which is the same stack with a layer of HfO₂, less this stack's. The learned potential is poor for open 4f shells, so it melted Y in place of Dy, and only the DFT relaxation tells the two apart. There Dy is trivalent, with its 4f electrons held in the core, so their levels are left out of the gap.", "check_against_measurements": "This method missed its check: for six elements, differences between mean shifts were 0.32 V off, where 0.25 was allowed and predicting no change gives 0.44. That supports a large change's direction, and not its size. The other quantities are unchecked. Measured with Dy alone, in other stacks: about −0.25 V from a 1 nm cap, of which an unknown share reached the interface (Van Elshocht et al., Journal of Vacuum Science and Technology B 27, 209, 2009). No measured shift was compared for Lu.", "limits": "There is no silicon channel, gate metal or fixed charge, and the layer was put at the interface by hand. The potentials have no explicit long-range electrostatics. PET-MAD's energies favour large dipoles more than r²SCAN's do, so it probably exaggerates differences between layers. The slab's free faces can set its gap. The melt's height is fixed by an assumed volume for each oxide, which the added thickness mostly repeats.", "note": "This is one small glass. Its step scatters from glass to glass by 0.6 to 1.2 V, depending on the layer, so only the mean of many is a prediction. A state's shares are as our DFT code divides it among the atoms, and another division would give other shares.", "caution": "Some of these results are doubtful; see the notes after them.", "zero_of_the_shifts": "The blank only adds HfO₂ to HfO₂, which should shift nothing, yet its vacuum step lies 0.26 ± 0.05 V from that of the stack with no layer, for an unknown cause. So the zero of these shifts is unsure by about that much, and those from the blank were mostly more negative than the measured ones.", "threshold_shift_of_all_cells_V": {"mean": -0.386, "standard_error": 0.072, "cells": 128, "mean_from_the_stack_with_no_layer": -0.121}, "r2SCAN": {"vacuum_step_hafnia_less_silica_eV": -3.238, "slab_gap_eV": 2.748, "highest_filled_state_shares": {"Si": 0.03, "O": 0.93, "Hf": 0.0, "Lu": 0.05, "Dy": 0.0}, "lowest_empty_state_shares": {"Si": 0.0, "O": 0.39, "Hf": 0.6, "Lu": 0.0, "Dy": 0.01}, "threshold_shift_V": 1.455, "largest_force_left_eV_per_angstrom": 0.086, "dopants": {"Dy": {"effective_coordination_number": 5.5, "oxygen_bond_angstrom": 2.271, "share_of_its_oxygens_on_Si": 0.48, "share_of_its_oxygens_on_Hf": 0.74}, "Lu": {"effective_coordination_number": 4.71, "oxygen_bond_angstrom": 2.175, "share_of_its_oxygens_on_Si": 0.83, "share_of_its_oxygens_on_Hf": 0.22}}, "Si_O_Si_bridges": 37, "oxygens_on_one_Si": 22, "O_O_bonds": 0}, "structure_from_the_learned_potentials": {"cell_angstrom": [10.5, 10.5, 29.0], "elements": "Si Si Si O O Si O Si O O O O O Si O Si O Si O O O Si O O Si O O O O O Si Si Si O Si Si O Si O O O O Si O Si O O O O O Si Si O O O Si Si O O O Si O O Si O O O O O O O O O O Hf O Hf Hf Hf O O Hf O O O O O O Hf Hf O Hf Hf O O Hf Hf O O Hf Hf Hf O O O Hf O Hf O Hf Hf O O O O O Hf O O Hf O O O O O O O O O O Hf O O O O O Hf O O Hf O O O Hf O O O O Lu Lu Dy O O Dy O O O Lu O O O Lu Dy Dy", "tags": "01111111100001010101110111110010001100111110011111000000000100001001011121112222112112211221212212122121211122121112112211112121121122212122222111111111111111111111", "positions_angstrom": [[6.223, 4.49, 6.465], [5.333, 4.429, 9.197], [8.57, 2.751, 10.634], [5.662, 1.558, 12.487], [6.318, 8.105, 13.249], [3.617, 8.187, 11.801], [1.115, 4.958, 8.804], [10.308, 4.361, 14.237], [2.638, 4.926, 10.886], [4.187, 0.811, 5.814], [7.568, 8.087, 5.916], [6.368, 3.982, 7.993], [7.666, 4.291, 5.717], [6.024, 8.507, 14.794], [9.73, 7.758, 7.397], [4.652, 2.236, 11.384], [4.166, 2.169, 8.009], [7.82, 2.857, 15.258], [9.373, 4.705, 7.652], [8.886, 1.866, 11.925], [3.448, 2.674, 12.418], [9.866, 2.286, 17.321], [4.89, 8.663, 6.27], [8.474, 2.826, 16.758], [7.726, 7.917, 12.417], [5.827, 5.823, 9.837], [0.313, 4.798, 12.765], [4.872, 8.082, 10.741], [3.679, 10.112, 8.108], [10.27, 10.38, 7.125], [7.484, 0.194, 9.308], [9.988, 9.17, 8.139], [6.169, 7.696, 6.725], [6.127, 0.39, 8.29], [6.091, 7.392, 9.895], [2.562, 5.374, 9.361], [9.416, 6.224, 5.368], [9.2, 7.764, 5.863], [10.017, 3.464, 10.131], [5.246, 3.386, 10.434], [3.294, 6.848, 12.725], [1.131, 3.571, 14.86], [1.412, 7.928, 9.861], [8.571, 9.499, 8.816], [10.389, 3.931, 8.664], [0.139, 7.116, 10.44], [8.124, 1.728, 9.41], [7.863, 4.159, 10.933], [2.266, 8.668, 11.044], [7.043, 10.25, 10.781], [9.216, 4.729, 6.021], [3.746, 9.859, 6.488], [6.428, 7.874, 8.349], [5.076, 3.48, 5.86], [2.205, 9.547, 5.948], [0.645, 10.102, 5.792], [0.906, 2.618, 6.122], [0.977, 9.071, 8.759], [0.717, 1.18, 5.32], [3.853, 4.761, 8.576], [3.995, 2.358, 6.388], [5.842, 6.102, 6.427], [2.51, 2.918, 5.996], [4.596, 0.791, 8.771], [4.267, 1.014, 10.341], [0.59, 2.769, 7.742], [10.373, 3.712, 5.446], [2.55, 6.984, 9.157], [10.183, 8.895, 5.097], [8.585, 6.647, 13.003], [3.751, 9.284, 13.033], [7.457, 7.506, 10.863], [9.794, 4.685, 22.081], [5.498, 5.123, 17.724], [1.26, 5.366, 16.666], [1.63, 3.176, 19.843], [1.045, 0.55, 22.374], [6.294, 8.458, 23.471], [2.79, 3.212, 23.473], [6.294, 9.932, 22.082], [7.204, 3.42, 19.588], [9.642, 10.369, 19.374], [6.293, 1.96, 21.888], [10.174, 5.662, 15.216], [4.522, 5.486, 20.282], [4.542, 1.915, 23.846], [1.043, 1.92, 23.846], [4.564, 0.534, 20.271], [6.122, 1.756, 19.564], [9.793, 3.214, 23.474], [2.795, 9.935, 22.088], [10.073, 7.115, 19.46], [6.29, 3.211, 23.473], [0.754, 8.568, 15.326], [1.044, 7.168, 23.847], [9.796, 8.463, 23.475], [5.032, 3.348, 16.809], [2.794, 1.962, 21.888], [2.398, 0.97, 17.847], [4.543, 0.548, 22.373], [4.541, 5.797, 22.367], [7.038, 0.038, 16.628], [6.296, 7.209, 21.884], [2.443, 5.949, 15.196], [8.039, 1.916, 23.845], [1.417, 9.768, 16.804], [8.376, 5.77, 20.104], [2.71, 1.452, 19.742], [8.044, 7.166, 23.84], [1.043, 5.802, 22.371], [6.651, 8.943, 19.977], [1.039, 4.362, 23.9], [4.334, 2.937, 19.257], [2.288, 0.426, 15.248], [6.065, 7.292, 19.084], [4.542, 4.357, 23.894], [2.035, 2.24, 16.185], [0.86, 5.665, 20.213], [9.799, 1.965, 21.89], [2.794, 8.461, 23.473], [3.914, 2.474, 15.404], [9.659, 1.899, 18.883], [8.567, 8.566, 19.788], [7.722, 0.452, 20.232], [8.042, 4.358, 23.896], [10.253, 6.337, 17.728], [9.796, 9.935, 22.087], [2.917, 3.857, 17.294], [0.182, 1.194, 16.463], [6.292, 4.682, 22.081], [2.922, 4.626, 19.358], [6.048, 1.736, 17.495], [4.545, 7.164, 23.84], [2.792, 7.212, 21.886], [9.804, 7.214, 21.887], [0.996, 0.478, 20.271], [8.042, 5.797, 22.369], [6.102, 9.797, 18.309], [2.79, 4.685, 22.085], [8.043, 0.547, 22.374], [4.546, 9.605, 23.898], [8.042, 9.607, 23.899], [1.046, 9.611, 23.903], [6.39, 5.27, 19.526], [8.623, 9.135, 13.022], [0.373, 3.574, 17.415], [8.733, 10.379, 17.566], [4.957, 7.477, 15.407], [7.567, 0.545, 12.648], [9.414, 5.612, 11.269], [4.448, 7.216, 17.529], [5.554, 10.06, 15.058], [7.61, 1.267, 14.933], [9.936, 3.76, 19.992], [7.422, 8.573, 15.701], [3.008, 8.678, 16.824], [6.435, 3.652, 15.413], [2.554, 4.742, 12.853], [2.565, 6.177, 18.126], [8.917, 3.539, 14.278], [0.388, 8.926, 18.587], [2.867, 7.925, 14.631], [9.358, 7.726, 14.833], [4.013, 0.834, 13.868]]}, "structure_after_r2SCAN": {"cell_angstrom": [10.5, 10.5, 29.0], "elements": "Si Si Si O O Si O Si O O O O O Si O Si O Si O O O Si O O Si O O O O O Si Si Si O Si Si O Si O O O O Si O Si O O O O O Si Si O O O Si Si O O O Si O O Si O O O O O O O O O O Hf O Hf Hf Hf O O Hf O O O O O O Hf Hf O Hf Hf O O Hf Hf O O Hf Hf Hf O O O Hf O Hf O Hf Hf O O O O O Hf O O Hf O O O O O O O O O O Hf O O O O O Hf O O Hf O O O Hf O O O O Lu Lu Dy O O Dy O O O Lu O O O Lu Dy Dy", "tags": "01111111100001010101110111110010001100111110011111000000000100001001011121112222112112211221212212122121211122121112112211112121121122212122222111111111111111111111", "positions_angstrom": [[6.223, 4.49, 6.465], [5.317, 4.443, 9.163], [8.58, 2.73, 10.618], [5.735, 1.594, 12.44], [6.382, 7.977, 13.19], [3.672, 8.203, 11.724], [1.082, 4.994, 8.83], [10.355, 4.36, 14.134], [2.694, 4.868, 10.819], [4.187, 0.811, 5.814], [7.568, 8.087, 5.916], [6.368, 3.982, 7.993], [7.666, 4.291, 5.717], [6.094, 8.456, 14.701], [9.73, 7.758, 7.397], [4.698, 2.246, 11.342], [4.166, 2.169, 8.009], [7.893, 2.888, 15.138], [9.373, 4.705, 7.652], [8.922, 1.825, 11.893], [3.496, 2.653, 12.393], [9.946, 2.362, 17.216], [4.89, 8.663, 6.27], [8.576, 2.921, 16.625], [7.793, 7.853, 12.356], [5.8, 5.821, 9.842], [0.398, 4.777, 12.682], [4.932, 8.119, 10.701], [3.679, 10.112, 8.108], [10.27, 10.38, 7.125], [7.481, 0.188, 9.286], [9.988, 9.17, 8.139], [6.169, 7.696, 6.725], [6.127, 0.39, 8.29], [6.121, 7.378, 9.868], [2.566, 5.38, 9.319], [9.416, 6.224, 5.368], [9.2, 7.764, 5.863], [10.029, 3.435, 10.122], [5.258, 3.394, 10.394], [3.341, 6.849, 12.615], [1.141, 3.582, 14.851], [1.446, 7.963, 9.863], [8.571, 9.499, 8.816], [10.389, 3.931, 8.664], [0.2, 7.169, 10.506], [8.114, 1.723, 9.4], [7.883, 4.134, 10.949], [2.323, 8.731, 11.01], [7.052, 10.222, 10.76], [9.216, 4.729, 6.021], [3.746, 9.859, 6.488], [6.428, 7.874, 8.349], [5.076, 3.48, 5.86], [2.205, 9.547, 5.948], [0.645, 10.102, 5.792], [0.906, 2.618, 6.122], [0.977, 9.071, 8.759], [0.717, 1.18, 5.32], [3.848, 4.777, 8.513], [3.995, 2.358, 6.388], [5.842, 6.102, 6.427], [2.51, 2.918, 5.996], [4.596, 0.791, 8.771], [4.29, 1.002, 10.349], [0.59, 2.769, 7.742], [10.373, 3.712, 5.446], [2.57, 6.993, 9.171], [10.183, 8.895, 5.097], [8.679, 6.604, 12.944], [3.84, 9.252, 12.993], [7.509, 7.46, 10.81], [9.939, 4.721, 21.918], [5.556, 5.149, 17.59], [1.328, 5.368, 16.523], [1.77, 3.21, 19.714], [1.19, 0.586, 22.21], [6.439, 8.494, 23.307], [2.935, 3.248, 23.31], [6.439, 9.968, 21.918], [7.285, 3.439, 19.4], [9.752, 10.404, 19.209], [6.438, 1.996, 21.725], [10.213, 5.651, 15.122], [4.656, 5.525, 20.119], [4.687, 1.951, 23.683], [1.188, 1.956, 23.683], [4.683, 0.567, 20.127], [6.24, 1.746, 19.359], [9.938, 3.25, 23.31], [2.94, 9.971, 21.924], [10.215, 7.168, 19.302], [6.435, 3.246, 23.309], [0.833, 8.534, 15.222], [1.188, 7.204, 23.683], [9.942, 8.499, 23.312], [5.122, 3.358, 16.67], [2.939, 1.998, 21.724], [2.506, 0.976, 17.705], [4.688, 0.584, 22.209], [4.686, 5.832, 22.203], [7.13, 0.02, 16.47], [6.442, 7.244, 21.721], [2.498, 5.907, 15.035], [8.184, 1.951, 23.681], [1.499, 9.776, 16.649], [8.518, 5.782, 19.952], [2.834, 1.481, 19.575], [8.189, 7.201, 23.676], [1.188, 5.837, 22.207], [6.788, 8.963, 19.842], [1.184, 4.398, 23.736], [4.455, 2.938, 19.057], [2.328, 0.433, 15.11], [6.242, 7.328, 18.913], [4.687, 4.392, 23.731], [2.143, 2.232, 16.058], [1.014, 5.713, 20.058], [9.944, 2.0, 21.726], [2.939, 8.496, 23.31], [4.02, 2.424, 15.309], [9.714, 1.922, 18.764], [8.7, 8.594, 19.666], [7.854, 0.474, 20.087], [8.187, 4.394, 23.732], [10.335, 6.397, 17.582], [9.941, 9.971, 21.923], [2.982, 3.87, 17.152], [0.27, 1.26, 16.388], [6.438, 4.718, 21.918], [3.054, 4.654, 19.188], [6.175, 1.752, 17.316], [4.69, 7.199, 23.676], [2.937, 7.248, 21.723], [9.949, 7.25, 21.724], [1.132, 0.507, 20.12], [8.187, 5.833, 22.205], [6.215, 9.883, 18.222], [2.935, 4.72, 21.921], [8.188, 0.582, 22.21], [4.69, 9.641, 23.734], [8.187, 9.643, 23.735], [1.191, 9.646, 23.74], [6.524, 5.298, 19.349], [8.65, 9.085, 13.004], [0.4, 3.675, 17.435], [8.836, 10.356, 17.406], [4.996, 7.468, 15.334], [7.599, 0.508, 12.6], [9.473, 5.588, 11.181], [4.539, 7.256, 17.446], [5.677, 10.033, 14.907], [7.694, 1.288, 14.868], [10.088, 3.822, 19.798], [7.467, 8.505, 15.648], [3.089, 8.71, 16.713], [6.508, 3.687, 15.285], [2.641, 4.739, 12.778], [2.664, 6.2, 17.973], [8.968, 3.546, 14.127], [0.513, 8.962, 18.459], [2.922, 7.898, 14.523], [9.412, 7.704, 14.752], [4.073, 0.808, 13.741]]}, "notes_on_the_results": {"known_limit": "Where our DFT code holds a lanthanide's 4f shell in the core, it uses pslibrary's PAW files with an added f projector. That projector was set by agreement with VASP, so a repeat in VASP isn't wholly independent. "}, "run_times": ["melt and quench of 2 cells with the learned potential PET-MAD, 64 runs (164 atoms): 3,044 to 5,144 s each on 4 vCPUs (AMD EPYC).", "r²SCAN relaxation in our DFT code, 128 runs (164 atoms): 127 to 1,263 s each on 16 vCPUs (AMD EPYC, Intel Xeon).", "HSE06 single point in our DFT code, 4 runs (164 atoms): 567 to 900 s each on 16 vCPUs (AMD EPYC)."]}